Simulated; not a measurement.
{"fragment": "AlH(CH3)2", "formula": "AlC2H7", "covered_by": "(EtCp)*, 5 in the cell, or 3.0 a nm²", "abbreviations": {"EtCp": "ethylcyclopentadienyl, C7H9"}, "face": "NiAl(110)", "about": "Part of a network of reactions for the thermal atomic layer deposition of NiAl on itself. The slab was cut from the crystal at rev-vdW-DF2's lattice (a = 2.881 Å), and is 6.2 Å thick, with its lowest 50% of atoms held and Al and Ni outermost. In rev-vdW-DF2 it had the lowest surface energy of 8 endings of 5 low-index faces that aren't polar, each in its smallest cell, at chemical potentials midway between those of the film's equilibria with its two neighbouring solids. In rev-vdW-DF2's tests of this slab with Cl, CO and an adatom, a finer k-mesh than the energies' moved an energy of adsorption by up to 0.02 eV (1.2%), a wider cell (where the site was the same) by 0.01 eV (1.1%), and more held layers by 0.04 eV (2.9%), where the percentages are of those energies' mean size.", "method": "Plane-wave PAW DFT in our DFT code. rev-vdW-DF2 made the structures and vibrations, from starts that learned potentials proposed, and r²SCAN+rVV10, optB88-vdW and RPBE are single points on those structures. optB88-vdW is close kin to rev-vdW-DF2, so their agreement shows little. RPBE has no dispersion, so it binds large fragments too weakly, to the slab and to each other. A star marks what is adsorbed. Energies are electronic, with no zero-point energy unless they say so. PET-MAD ran with D3 dispersion. The slab is Al56Ni56, with its lowest 56 atoms held, in a cell of 1.64 nm² by 27.5 Å, with a dipole correction. Its k-mesh is 2×2 shifted for structures and 3×3 for energies, which are extrapolated from a Gaussian smearing of 0.2 eV. Each energy had a search for lower electronic states. rev-vdW-DF2's also tested for a magnet, and the other methods have spin only where it found one. In a bond or a structure the slab's atoms are marked (s) and the layer's (l), and z is from the slab's highest atom under the layer alone. Atoms count as bonded within 1.22 times the sum of their covalent radii plus 0.1 Å, and hollows of different stacking aren't told apart. Wavenumbers are with the slab held still, so by the reduced mass the stretch of a bond to one of its atoms is too low, by up to about half where that atom is much the lighter. The layer is held still too, so the stretch of a heavy atom's bond to one of its light atoms can be several times too low. The layer's copies are spectators, and whatever the equation names is added to them. Every structure has that same count, which stay whole on the slab but are arranged anew, and its energy is taken against the layer alone, as its own search arranged it, which needn't be the lowest way. What is added can squeeze the spectators into the rest of a small cell, which can cost more than on a wide face at this coverage. Only a metal atom that is added, bare or in a complex, may bond to spectators, and not if one of its ligands is their like. Any other bond to one counts as another species, and so as another step. Whether such a layer would form, or last at a process's temperature, isn't tested here.", "the_layer_alone_in_rev-vdW-DF2": {"copies_by_their_bonds": {"C to 1 Al; C to 1 Al and 1 Ni; C to 1 Ni (×3)": 1, "C to 1 Al; C to 1 Ni": 1, "C to 1 Al": 1, "C to 1 Al; C to 1 Al and 1 Ni (×2); C to 1 Ni (×2)": 1, "C to 1 Al (×2); C to 1 Ni": 1}}, "known_errors": ["Against 9 binding energies of H, O and small molecules on Ru, Rh and Ir, derived from measurements, the mean absolute error was 0.33 eV (29% of the mean size) in rev-vdW-DF2, 0.49 (43%) in r²SCAN+rVV10, 0.33 (29%) in optB88-vdW and 0.29 (25%) in RPBE. In rev-vdW-DF2, all of them were too strong. RPBE's error is mostly that of NH₃ and two alkanes, which it binds too weakly or not at all. In rev-vdW-DF2, 7 differences between them of over 0.2 eV (0.61 on average) were 25% off, and 100% had the right sign. So rev-vdW-DF2 missed our pass mark (0.2 eV and 25%, with differences under 50% off and 85% right in sign). Trends between faces are barely tested. No measured case had a halogen, a precursor or a large ligand, or was on Mo or a compound.", "In all 26 whole reactions that were checked against tabulated enthalpies (of metal halides, carbonyls and RuO₄), all four methods put the way from the gaseous precursor to the film too far uphill, by a mean 1.6 to 1.9 eV a molecule (47% to 57% of the mean size). Their spread doesn't show this error, and how it's shared among the steps is unknown.", "That check is of clean faces. Among spectators only two values were checked, water's binding among O on Ru and CO's barrier to burning among O on Rh (with 0.44 of a layer, against the measured 0.5), and the mean absolute error was 0.18 eV (20% of the mean size) in rev-vdW-DF2, 0.33 (37%) in r²SCAN+rVV10, 0.18 (21%) in optB88-vdW and 0.27 (30%) in RPBE. These are too few for a pass.", "A lower arrangement may exist. A fragment that is no step's reactant has seldom had such a start.", "Of 161 random states and tops on covered faces, a search twice as long from another seed found one lower by over 0.1 eV for 29 (18%), by 1.12 eV at most, and only a higher one for 25. It found one for 1 of the 2 that had none.", "In 14 random cases with no spin in the narrower cells, VASP's r²SCAN+rVV10 gave the saddles' heights over their two ends within 0.008 eV of this program's on average (1.0% of their mean size), and 0.04 eV at worst."], "search": "The learned potential PET-MAD relaxed 56 starts, and then 32 changes to the lowest. The starts brought the free molecule down onto the layer or into a hole in it, or took its poses from the clean face, so a lower form may lie behind a barrier. Some were set aside, as a spectator rose out of contact with the slab (12 starts); two spectators came within bonding distance (2 starts); a spectator broke up (1 start); it bonded to a spectator (1 start). Another learned potential relaxed the lowest again. DFT relaxed 6 of the proposed structures. The given state is from one that was taken from the path of a step.", "reaction": "AlH(CH3)2(g) → AlH(CH3)2*", "its_energy_eV": {"covered": {"rev-vdW-DF2": -1.26, "r²SCAN+rVV10": -1.57, "optB88-vdW": -1.28, "RPBE": -0.43, "range": "1.14 eV, 100% of their mean size (0.31 eV without RPBE)", "signs": "agree"}, "clean": {"rev-vdW-DF2": -1.78, "r²SCAN+rVV10": -2.09, "optB88-vdW": -1.72, "RPBE": -1.06}}, "rise_from_the_clean_face_eV": {"rev-vdW-DF2": 0.52, "r²SCAN+rVV10": 0.51, "optB88-vdW": 0.44, "RPBE": 0.63, "range": "0.19 eV, 36% of their mean size (0.08 eV without RPBE)", "signs": "agree"}, "in_rev-vdW-DF2": {"bonded": "Al to 2 Al and 2 Ni; H to 1 Ni", "bonded_on_the_clean_face": "Al to 2 Al and 2 Ni; H to 1 Ni", "bonds_to_the_slab_Å": {"Al1–Ni(s)": [2.46, 2.6], "Al1–Al(s)": [2.87, 3.06], "H10–Ni(s)": [1.56]}, "own_bonds_Å": {"Al1–C2": 2.01, "Al1–C6": 2.03, "Al1–H10": 1.88}, "bader_charge_e": 0.12, "bader_charges_e": {"Al1": 2.06, "C2": -0.67, "C6": -0.68}, "work_function_eV": {"the_layer_alone": 3.74, "with_it": 3.92}, "wavenumbers_cm-1": "107 128 143 160 169 194 207 249 275 528 534 556 602 617 634 708 904 1158 1173 1384 1388 1407 1414 1623 2885 2918 2958 2971 2974 3056", "to_the_nearest_spectators_Å": ["H5–H(l) 1.96", "H8–H(l) 2.34", "C2–H(l) 2.46"], "structure_Å": "Al1 0.00 0.00 1.78; C2 0.63 -0.99 3.42; H3 1.52 -0.46 3.82; H4 -0.16 -0.86 4.17; H5 0.88 -2.06 3.39; C6 -1.17 1.38 2.71; H7 -0.67 1.69 3.65; H8 -2.07 0.80 2.98; H9 -1.53 2.29 2.20; H10 1.64 0.74 1.24; Al(s) 1.42 -1.68 -0.35; Al(s) -0.97 1.71 -0.30; Ni(s) -0.86 -0.78 -0.39; Ni(s) 1.35 0.80 -0.29; H(l) 0.42 -3.32 1.96; H(l) -3.89 2.26 2.83; H(l) 2.54 -1.72 2.05"}, "notes": ["Some of the clean face's values are from a cell of another width."], "run_times": ["a search for a fragment's layers with the learned potential PET-MAD (256 atoms): 5,318 s on 16 vCPUs (AMD EPYC).", "anneals by molecular dynamics, and relaxations with a learned potential, and not DFT (192 atoms): 163 s on one shared H100.", "relaxations with a learned potential, and not DFT, 2 runs (192 to 202 atoms): 2 to 3 s each on one shared H100.", "rev-vdW-DF2 relaxation of a slab in our DFT code, 10 runs (192 to 202 atoms): 308 to 1,275 s each on 16 vCPUs (AMD EPYC, Intel Xeon).", "rev-vdW-DF2 single point on a slab in our DFT code, with a search for lower electronic states, 3 runs (192 atoms): 77 to 660 s each on 16 vCPUs (AMD EPYC).", "a search for a fragment's poses with the learned potential PET-MAD (122 atoms): 1,419 s on 16 vCPUs (AMD EPYC).", "a search for a fragment's poses among spectators with the learned potential PET-MAD (202 atoms): 3,388 s on 16 vCPUs (AMD EPYC).", "r²SCAN+rVV10 single point on a slab in our DFT code, with a search for lower electronic states (192 atoms): 382 s on 16 vCPUs (AMD EPYC).", "optB88-vdW single point on a slab in our DFT code, with a search for lower electronic states (192 atoms): 108 s on 16 vCPUs (AMD EPYC).", "RPBE single point on a slab in our DFT code, with a search for lower electronic states (192 atoms): 93 s on 16 vCPUs (AMD EPYC).", "rev-vdW-DF2 single point on a slab in our DFT code, with a search for lower electronic states, 2 runs (202 atoms): 255 to 259 s each on 32 vCPUs (AMD EPYC).", "rev-vdW-DF2 force constants of an adsorbate by finite differences in our DFT code, 2 runs (202 atoms): 904 to 1,967 s each on 16 vCPUs (AMD EPYC, Intel Xeon).", "r²SCAN+rVV10 single point on a slab in our DFT code, with a search for lower electronic states, 2 runs (202 atoms): 198 to 402 s each on 32 vCPUs (AMD EPYC, Intel Xeon).", "optB88-vdW single point on a slab in our DFT code, with a search for lower electronic states, 2 runs (202 atoms): 62 to 72 s each on 32 vCPUs (AMD EPYC).", "RPBE single point on a slab in our DFT code, with a search for lower electronic states, 2 runs (202 atoms): 48 to 51 s each on 32 vCPUs (AMD EPYC).", "rev-vdW-DF2 relaxation with a molecule's height held in our DFT code, with the learned potential PET-MAD choosing the steps, 2 runs (202 atoms): 317 to 462 s each on 16 vCPUs (AMD EPYC)."]}